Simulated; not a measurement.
{"series": "Core levels after adsorption of CoCp(CO)2 on the bare (100) faces of group IV", "what_changes": "the crystal", "about": "These values are gathered from the members' own records, and the series may have further members that aren't given here. A pair of members is compared in the methods that have both. The methods disagree on it if two put it in opposite orders, each by more than any stated margin, and it's otherwise too close to tell if one is within that margin. Signs are counted likewise. A percentage is null where the mean size is within the margin. Agreement between methods doesn't show that they're right.", "quantities": [{"quantity": "Co 2p3/2 binding energy from the clean face's vacuum level, in eV", "methods_and_checks": ["Plane-wave PAW DFT in VASP 6.6.1, as the difference of total energies with and without a core hole, corrected on a surface for the hole's periodic images. Each functional takes the same structure, which r²SCAN+rVV10 in our DFT code relaxed, mostly from a learned potential's proposal. Each element's binding energies are tied to one measured line, so the functionals' agreement on their size shows little, and it's their changes between members that test them. The runs have a frozen core, and on our test molecules r²SCAN's 2p shifts of Al, Si, P and S were on average 6 to 7% larger than all-electron PySCF's, by up to 0.6 eV, and some metals' were off by as large a share or more. A small shift whose initial- and final-state parts nearly cancel can be off by a larger one. A member with unlike atoms of an element gives the sort that its note names. Unless the quantity names an element, that atom can be of another element from one member to the next, as the one that binds comes first. Outside metals each face has its own zero, its vacuum level, so a change of binding energy between faces includes that of their potentials, and spectra wouldn't show it as it stands. Members can differ in their site and coverage, and their own records have the known errors."], "members": [{"member": "bare Si(100), with buckled dimers (p(2×2))", "note": "2p3/2 of Co in CoCp(CO)2, bonded to 6 C, and to Si of the surface; its own record has a doubt; its sort is unchecked against measurements. Its energy was slow to settle, probably as electrons drifted into a level that the hole pulls down, so every functional's value may include some or all of that transfer.", "HSE06": 786.23, "PBEsol": 785.98}, {"member": "bare Ge(100), with buckled dimers (p(2×2))", "note": "2p3/2 of Co in CoCp(CO)2, bonded to 7 C, and to Ge of the surface; its own record has a doubt; its sort is unchecked against measurements. Its energy was slow to settle, probably as electrons drifted into a level that the hole pulls down, so every functional's value may include some or all of that transfer.", "HSE06": 786.12, "PBEsol": 785.92}]}, {"quantity": "shift from free CoCp(CO)2's Co bonded to 7 C, in eV", "methods_and_checks": ["Plane-wave PAW DFT in VASP 6.6.1, as the difference of total energies with and without a core hole, corrected on a surface for the hole's periodic images. Each functional takes the same structure, which r²SCAN+rVV10 in our DFT code relaxed, mostly from a learned potential's proposal. Each element's binding energies are tied to one measured line, so the functionals' agreement on their size shows little, and it's their changes between members that test them. The runs have a frozen core, and on our test molecules r²SCAN's 2p shifts of Al, Si, P and S were on average 6 to 7% larger than all-electron PySCF's, by up to 0.6 eV, and some metals' were off by as large a share or more. A small shift whose initial- and final-state parts nearly cancel can be off by a larger one. A member with unlike atoms of an element gives the sort that its note names. Unless the quantity names an element, that atom can be of another element from one member to the next, as the one that binds comes first. Outside metals each face has its own zero, its vacuum level, so a change of binding energy between faces includes that of their potentials, and spectra wouldn't show it as it stands. Members can differ in their site and coverage, and their own records have the known errors."], "members": [{"member": "bare Si(100), with buckled dimers (p(2×2))", "note": "2p3/2 of Co in CoCp(CO)2, bonded to 6 C, and to Si of the surface; counted from free CoCp(CO)2's Co bonded to 7 C; its own record has a doubt; its sort is unchecked against measurements. Its energy was slow to settle, probably as electrons drifted into a level that the hole pulls down, so every functional's value may include some or all of that transfer.", "HSE06": -0.25, "PBEsol": -0.45}, {"member": "bare Ge(100), with buckled dimers (p(2×2))", "note": "2p3/2 of Co in CoCp(CO)2, bonded to 7 C, and to Ge of the surface; counted from free CoCp(CO)2's Co bonded to 7 C; its own record has a doubt; its sort is unchecked against measurements. Its energy was slow to settle, probably as electrons drifted into a level that the hole pulls down, so every functional's value may include some or all of that transfer.", "HSE06": -0.35, "PBEsol": -0.51}]}, {"quantity": "C 1s binding energy from the clean face's vacuum level, in eV", "methods_and_checks": ["Plane-wave PAW DFT in VASP 6.6.1, as the difference of total energies with and without a core hole, corrected on a surface for the hole's periodic images. Each functional takes the same structure, which r²SCAN+rVV10 in our DFT code relaxed, mostly from a learned potential's proposal. Each element's binding energies are tied to one measured line, so the functionals' agreement on their size shows little, and it's their changes between members that test them. The runs have a frozen core, and on our test molecules r²SCAN's 2p shifts of Al, Si, P and S were on average 6 to 7% larger than all-electron PySCF's, by up to 0.6 eV, and some metals' were off by as large a share or more. A small shift whose initial- and final-state parts nearly cancel can be off by a larger one. A member with unlike atoms of an element gives the sort that its note names. Unless the quantity names an element, that atom can be of another element from one member to the next, as the one that binds comes first. Outside metals each face has its own zero, its vacuum level, so a change of binding energy between faces includes that of their potentials, and spectra wouldn't show it as it stands. Members can differ in their site and coverage, and their own records have the known errors."], "members": [{"member": "bare Si(100), with buckled dimers (p(2×2))", "note": "1s of C in CoCp(CO)2, bonded to H and 2 C, and to Si of the surface; its own record has a doubt; its sort is unchecked against measurements", "r²SCAN": 289.55, "HSE06": 289.56, "PBEsol": 289.61}, {"member": "bare Ge(100), with buckled dimers (p(2×2))", "note": "1s of C in CoCp(CO)2, bonded to H, 2 C and Co; its own record has a doubt; its sort is unchecked against measurements. Its energy was slow to settle, probably as electrons drifted into a level that the hole pulls down, so every functional's value may include some or all of that transfer.", "HSE06": 290.42, "PBEsol": 290.42}]}, {"quantity": "shift from free CoCp(CO)2's C bonded to H, 2 C and Co, in eV", "methods_and_checks": ["Plane-wave PAW DFT in VASP 6.6.1, as the difference of total energies with and without a core hole, corrected on a surface for the hole's periodic images. Each functional takes the same structure, which r²SCAN+rVV10 in our DFT code relaxed, mostly from a learned potential's proposal. Each element's binding energies are tied to one measured line, so the functionals' agreement on their size shows little, and it's their changes between members that test them. The runs have a frozen core, and on our test molecules r²SCAN's 2p shifts of Al, Si, P and S were on average 6 to 7% larger than all-electron PySCF's, by up to 0.6 eV, and some metals' were off by as large a share or more. A small shift whose initial- and final-state parts nearly cancel can be off by a larger one. A member with unlike atoms of an element gives the sort that its note names. Unless the quantity names an element, that atom can be of another element from one member to the next, as the one that binds comes first. Outside metals each face has its own zero, its vacuum level, so a change of binding energy between faces includes that of their potentials, and spectra wouldn't show it as it stands. Members can differ in their site and coverage, and their own records have the known errors."], "members": [{"member": "bare Si(100), with buckled dimers (p(2×2))", "note": "1s of C in CoCp(CO)2, bonded to H and 2 C, and to Si of the surface; counted from free CoCp(CO)2's C bonded to H, 2 C and Co; its own record has a doubt; its sort is unchecked against measurements", "r²SCAN": -1.36, "HSE06": -1.32, "PBEsol": -1.41}, {"member": "bare Ge(100), with buckled dimers (p(2×2))", "note": "1s of C in CoCp(CO)2, bonded to H, 2 C and Co; counted from free CoCp(CO)2's C bonded to H, 2 C and Co; its own record has a doubt; its sort is unchecked against measurements. Its energy was slow to settle, probably as electrons drifted into a level that the hole pulls down, so every functional's value may include some or all of that transfer.", "HSE06": -0.46, "PBEsol": -0.59}]}, {"quantity": "O 1s binding energy from the clean face's vacuum level, in eV", "methods_and_checks": ["Plane-wave PAW DFT in VASP 6.6.1, as the difference of total energies with and without a core hole, corrected on a surface for the hole's periodic images. Each functional takes the same structure, which r²SCAN+rVV10 in our DFT code relaxed, mostly from a learned potential's proposal. Each element's binding energies are tied to one measured line, so the functionals' agreement on their size shows little, and it's their changes between members that test them. The runs have a frozen core, and on our test molecules r²SCAN's 2p shifts of Al, Si, P and S were on average 6 to 7% larger than all-electron PySCF's, by up to 0.6 eV, and some metals' were off by as large a share or more. A small shift whose initial- and final-state parts nearly cancel can be off by a larger one. A member with unlike atoms of an element gives the sort that its note names. Unless the quantity names an element, that atom can be of another element from one member to the next, as the one that binds comes first. Outside metals each face has its own zero, its vacuum level, so a change of binding energy between faces includes that of their potentials, and spectra wouldn't show it as it stands. Members can differ in their site and coverage, and their own records have the known errors."], "members": [{"member": "bare Si(100), with buckled dimers (p(2×2))", "note": "1s of O in CoCp(CO)2, bonded to C; its own record has a doubt; its sort is unchecked against measurements. Its energy was slow to settle, probably as electrons drifted into a level that the hole pulls down, so every functional's value may include some or all of that transfer.", "HSE06": 538.6, "PBEsol": 538.45}, {"member": "bare Ge(100), with buckled dimers (p(2×2))", "note": "1s of O in CoCp(CO)2, bonded to C; its own record has a doubt; its sort is unchecked against measurements. Its energy was slow to settle, probably as electrons drifted into a level that the hole pulls down, so every functional's value may include some or all of that transfer.", "HSE06": 538.84, "PBEsol": 538.62}]}, {"quantity": "shift from free CoCp(CO)2's O bonded to C, in eV", "methods_and_checks": ["Plane-wave PAW DFT in VASP 6.6.1, as the difference of total energies with and without a core hole, corrected on a surface for the hole's periodic images. Each functional takes the same structure, which r²SCAN+rVV10 in our DFT code relaxed, mostly from a learned potential's proposal. Each element's binding energies are tied to one measured line, so the functionals' agreement on their size shows little, and it's their changes between members that test them. The runs have a frozen core, and on our test molecules r²SCAN's 2p shifts of Al, Si, P and S were on average 6 to 7% larger than all-electron PySCF's, by up to 0.6 eV, and some metals' were off by as large a share or more. A small shift whose initial- and final-state parts nearly cancel can be off by a larger one. A member with unlike atoms of an element gives the sort that its note names. Unless the quantity names an element, that atom can be of another element from one member to the next, as the one that binds comes first. Outside metals each face has its own zero, its vacuum level, so a change of binding energy between faces includes that of their potentials, and spectra wouldn't show it as it stands. Members can differ in their site and coverage, and their own records have the known errors."], "members": [{"member": "bare Si(100), with buckled dimers (p(2×2))", "note": "1s of O in CoCp(CO)2, bonded to C; counted from free CoCp(CO)2's O bonded to C; its own record has a doubt; its sort is unchecked against measurements. Its energy was slow to settle, probably as electrons drifted into a level that the hole pulls down, so every functional's value may include some or all of that transfer.", "HSE06": -0.51, "PBEsol": -0.64}, {"member": "bare Ge(100), with buckled dimers (p(2×2))", "note": "1s of O in CoCp(CO)2, bonded to C; counted from free CoCp(CO)2's O bonded to C; its own record has a doubt; its sort is unchecked against measurements. Its energy was slow to settle, probably as electrons drifted into a level that the hole pulls down, so every functional's value may include some or all of that transfer.", "HSE06": -0.27, "PBEsol": -0.46}]}, {"quantity": "shift from free CoCp(CO)2's C bonded to O and Co, in eV", "methods_and_checks": ["Plane-wave PAW DFT in VASP 6.6.1, as the difference of total energies with and without a core hole, corrected on a surface for the hole's periodic images. Each functional takes the same structure, which r²SCAN+rVV10 in our DFT code relaxed, mostly from a learned potential's proposal. Each element's binding energies are tied to one measured line, so the functionals' agreement on their size shows little, and it's their changes between members that test them. The runs have a frozen core, and on our test molecules r²SCAN's 2p shifts of Al, Si, P and S were on average 6 to 7% larger than all-electron PySCF's, by up to 0.6 eV, and some metals' were off by as large a share or more. A small shift whose initial- and final-state parts nearly cancel can be off by a larger one. A member with unlike atoms of an element gives the sort that its note names. Unless the quantity names an element, that atom can be of another element from one member to the next, as the one that binds comes first. Outside metals each face has its own zero, its vacuum level, so a change of binding energy between faces includes that of their potentials, and spectra wouldn't show it as it stands. Members can differ in their site and coverage, and their own records have the known errors."], "members": [{"member": "bare Si(100), with buckled dimers (p(2×2))", "note": "1s of C in CoCp(CO)2, bonded to O and Co; counted from free CoCp(CO)2's C bonded to O and Co; its own record has a doubt; its sort is unchecked against measurements. Its energy was slow to settle, probably as electrons drifted into a level that the hole pulls down, so every functional's value may include some or all of that transfer.", "HSE06": -0.55, "PBEsol": -0.66}, {"member": "bare Ge(100), with buckled dimers (p(2×2))", "note": "1s of C in CoCp(CO)2, bonded to O and Co; counted from free CoCp(CO)2's C bonded to O and Co; its own record has a doubt; its sort is unchecked against measurements. Its energy was slow to settle, probably as electrons drifted into a level that the hole pulls down, so every functional's value may include some or all of that transfer.", "HSE06": -0.3}]}, {"quantity": "shift from the substrate's own line, of a surface atom that the species has changed, in eV", "methods_and_checks": ["Plane-wave PAW DFT in VASP 6.6.1, as the difference of total energies with and without a core hole, corrected on a surface for the hole's periodic images. Each functional takes the same structure, which r²SCAN+rVV10 in our DFT code relaxed, mostly from a learned potential's proposal. Each element's binding energies are tied to one measured line, so the functionals' agreement on their size shows little, and it's their changes between members that test them. The runs have a frozen core, and on our test molecules r²SCAN's 2p shifts of Al, Si, P and S were on average 6 to 7% larger than all-electron PySCF's, by up to 0.6 eV, and some metals' were off by as large a share or more. A small shift whose initial- and final-state parts nearly cancel can be off by a larger one. A member with unlike atoms of an element gives the sort that its note names. Unless the quantity names an element, that atom can be of another element from one member to the next, as the one that binds comes first. Outside metals each face has its own zero, its vacuum level, so a change of binding energy between faces includes that of their potentials, and spectra wouldn't show it as it stands. Members can differ in their site and coverage, and their own records have the known errors."], "members": [{"member": "bare Si(100), with buckled dimers (p(2×2))", "note": "2p3/2 of surface Si bonded to 3 Si, and to C of the species; its own record has a doubt; its sort is unchecked against measurements", "r²SCAN": 0.18, "HSE06": 0.19, "PBEsol": 0.16}, {"member": "bare Ge(100), with buckled dimers (p(2×2))", "note": "3d5/2 of surface Ge bonded to 3 Ge, and to Co of the species; its sort is unchecked against measurements", "r²SCAN": 0.03, "HSE06": 0.13, "PBEsol": 0.05}], "agreement": {"margin": 0.1, "all methods": {"on_each_member's_sign": {"agree": 1, "disagree": 0, "too_close_to_tell": 1}, "on_each_pair's_order": {"agree": 0, "disagree": 0, "too_close_to_tell": 1}}, "HSE06 against r²SCAN": {"on_each_member's_sign": {"agree": 1, "disagree": 0, "too_close_to_tell": 1}, "on_each_pair's_order": {"agree": 0, "disagree": 0, "too_close_to_tell": 1}, "mean_difference": 0.055, "mean_absolute_difference_as_percent_of_the_mean_size": 52.4, "mean_absolute_difference_in_changes_between_members_as_percent_of_their_mean_size": 60.0}, "PBEsol against r²SCAN": {"on_each_member's_sign": {"agree": 1, "disagree": 0, "too_close_to_tell": 1}, "on_each_pair's_order": {"agree": 1, "disagree": 0}, "mean_difference": 0.0, "mean_absolute_difference_as_percent_of_the_mean_size": 19.0, "mean_absolute_difference_in_changes_between_members_as_percent_of_their_mean_size": 26.7}}}]}